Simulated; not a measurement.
{"formula": "Pt3BBi", "space_group": "C2/m", "property": "plasma frequency and Fermi velocity", "method": {"name": "r²SCAN", "program": "The DFT code and BoltzTraP2 26.3.1", "known_error": "In our tests on 28 metals, its plasma frequencies missed the measured ones by 13% in the median and were mostly too high, most of all in the magnets Fe and FeSn, at 1.7 and 2.6 times the measured."}, "notes": ["BoltzTraP2 interpolated the bands from 893 irreducible k-points. The sums over the Fermi surface are at 300 K, without spin–orbit coupling. The plasma frequency is Drude's, unscreened. All electrons are taken to have one mean free path λ, which isn't calculated. Correlations that make electrons heavier are left out."], "values": {"plasma_frequency_eV": 4.26, "rms_fermi_velocity_1e5_m_per_s": 5.17, "resistivity_times_mean_free_path_1e-16_ohm_m2": 14.9, "lowest_plasma_frequency_eV": 3.96, "highest_plasma_frequency_eV": 4.71, "resistivity_times_mean_free_path_along_best_axis_1e-16_ohm_m2": 12.5, "resistivity_times_mean_free_path_along_worst_axis_1e-16_ohm_m2": 16.8}, "structure": {"cell": {"a": 10.67, "b": 5.679, "c": 6.003, "beta": 115.91}, "sites": [["Pt", "4i", 0.0584, 0, 0.2552], ["Pt", "8j", 0.1891, 0.2473, 0.7452], ["B", "4i", 0.1601, 0, 0.0045], ["Bi", "4i", 0.421, 0, 0.7084]], "relaxed_in": "r²SCAN", "starting_structure": "a calculated one from the Alexandria database"}, "ground_state": {"method": "r²SCAN", "program": "dft", "energy_above_hull_meV_per_atom": 74, "magnetic_order": "none"}, "notes_on_the_results": {"notes": ["The plasma frequency is 4.71 eV at 24° from the normal to the ab plane, 4.06 at 2° from [10−1] and 3.96 along b, with a root mean square of 4.26. On their own k-mesh, these sums have 0.42 states per eV and atom at the Fermi level.", "The resistivity times λ is 12.5 × 10⁻¹⁶ Ω m² at 27° from the normal to the ab plane, 16.3 at 4° from [10−1] and 16.8 along b, with a harmonic mean of 14.9."]}, "run_times": {"this_property": ["r²SCAN single point with band energies, 5 runs (10 atoms, 288 k-points): from 9 s (bands at 129 k-points) to 22 s (bands at 893 k-points) on 16 vCPUs (AMD EPYC), summing to 93 s.", "BoltzTraP2, band interpolation and Boltzmann transport, 3 runs (10 atoms, 6 bands): from 6 s (129 irreducible k-points) to 9 s (893 irreducible k-points) on 4 vCPUs (Intel Xeon), summing to 22 s.", "Together these used 26 vCPU-minutes."]}}